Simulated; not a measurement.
{"layers_of": "vtms", "formula": "SiC5H12", "series": "Only the coverage changes.", "abbreviations": {"vtms": "vinyltrimethylsilane, SiC5H12"}, "face": "θ-CuAl₂(101)", "about": "Part of a network of reactions for the thermal atomic layer deposition of CuAl2 on itself. The slab was cut from the crystal at rev-vdW-DF2's lattice (a = 6.044, c = 4.870 Å), and is 6.3 Å thick, with its lowest 42% of atoms held and Al and Cu outermost. In rev-vdW-DF2 its surface energy is 20% above that of the lowest face that was tried, (001), at chemical potentials midway between those of the film's equilibria with its two neighbouring solids. In rev-vdW-DF2's tests of this slab with Cl, CO and an adatom, a finer k-mesh than the energies' moved an energy of adsorption by up to 0.03 eV (2.5%), a wider cell (where the site was the same) by 0.01 eV (1.1%), and more held layers by 0.11 eV (10.4%), where the percentages are of those energies' mean size. By rev-vdW-DF2's static energies this ending would take up more Al even at the film's Al-poor limit, so a lone fragment here binds to a face that would probably be partly covered. The film is taken to be this form of the crystal, though it may grow in another, or be amorphous.", "method": "Plane-wave PAW DFT in our DFT code. rev-vdW-DF2 made the structures and vibrations, from starts that learned potentials proposed, and r²SCAN+rVV10, optB88-vdW and RPBE are single points on those structures. optB88-vdW is close kin to rev-vdW-DF2, so their agreement shows little. RPBE has no dispersion, so it binds large fragments too weakly, to the slab and to each other. A star marks what is adsorbed. Energies are electronic, with no zero-point energy unless they say so. PET-MAD ran with D3 dispersion. The slab is Al64Cu32, with its lowest 40 atoms held, in a cell of 1.88 nm² by 25 Å, with a dipole correction. Its k-mesh is 2×2 shifted for structures and 2×2 shifted for energies, which are extrapolated from a Gaussian smearing of 0.2 eV. Each energy had a search for lower electronic states. rev-vdW-DF2's also tested for a magnet, and the other methods have spin only where it found one. Each layer is the lowest that was found with every copy whole and touching the slab, and with no atom of the slab over about 1.8 Å from its site. It has to repeat with the cell, so an order that doesn't fit is missed. Copies may not come within bonding distance, of about 1.25 single bonds, except by metal, Si or B atoms, or as bare P. Nothing here tests a layer against breaking up, or against a compound of the film. The cell holds only a few copies, and some counts can't pack evenly in it. So where the binding jumps, and by how much, depends on the cell as well as on the ligand. ", "known_errors": ["Against 9 binding energies of H, O and small molecules on Ru, Rh and Ir, derived from measurements, the mean absolute error was 0.33 eV (29% of the mean size) in rev-vdW-DF2, 0.49 (43%) in r²SCAN+rVV10, 0.33 (29%) in optB88-vdW and 0.29 (25%) in RPBE. In rev-vdW-DF2, all of them were too strong. RPBE's error is mostly that of NH₃ and two alkanes, which it binds too weakly or not at all. In rev-vdW-DF2, 7 differences between them of over 0.2 eV (0.61 on average) were 25% off, and 100% had the right sign. So rev-vdW-DF2 missed our pass mark (0.2 eV and 25%, with differences under 50% off and 85% right in sign). Trends between faces are barely tested. No measured case had a halogen, a precursor or a large ligand, or was on Mo or a compound.", "Against the 7 densest layers seen in vacuum on Ru and Rh, the mean absolute error was 0.10 of a layer (17% of the mean size) in rev-vdW-DF2, 0.14 (23%) in r²SCAN+rVV10, 0.10 (17%) in optB88-vdW and 0.08 (14%) in RPBE. Ours end where one more molecule binds by under 30 kT, partly at assumed temperatures, and Cl's and Br's were 56% and 31% too dense in rev-vdW-DF2, though slow sticking may limit the measured ones. Against 2 measured falls of binding with coverage on Ru, the mean absolute error was 0.18 eV (41% of the mean size) in rev-vdW-DF2, 0.15 (34%) in r²SCAN+rVV10, 0.18 (40%) in optB88-vdW and 0.07 (16%) in RPBE. So rev-vdW-DF2 met our pass mark (20% in the layers, and 0.2 eV and 50% in the falls). No measured case was of a large ligand, or on Mo or a compound.", "For 42 random fragments and faces, a search twice as long from another seed differed by 0.010 eV a copy on average over 216 counts (4% of their mean change with coverage), and 0.24 at worst, where no atom of the slab had moved by over 0.8 Å. Where one had, it was 0.037 eV a copy on average over 69 counts (11% of their mean change with coverage), and 0.23 at worst.", "In 54 random cases with no spin in the narrower cells, VASP's r²SCAN+rVV10 gave the changes in a copy's mean energy with coverage within 0.011 eV of this program's on average (2.4% of their mean size), and 0.05 eV at worst."], "search": "At each count the learned potential PET-MAD began 64 to 112 relaxations, of ordered and random arrangements and of changes to the lowest. Another learned potential also ranked the lowest, with short anneals. DFT relaxed up to 5 of each count, and a lower one may exist.", "reaction": "vtms(g) → vtms*", "how_to_read": "A further copy's energy is the mean for those added since the row before. Structures have z from the clean slab's highest atom, and leave out H. Distances between copies leave out H.", "clean_face_in_rev-vdW-DF2": {"sides_Å": [[14.37, 0.0], [-5.98, 13.06]], "repeats_of_its_smallest_cell": 8, "work_function_eV": 4.58, "highest_atoms_Å": "Cu 2.75 9.89 -2.20; Cu 7.83 6.63 -2.20; Cu -1.90 8.26 -2.20; Cu 3.19 4.99 -2.20; Cu 8.27 1.73 -2.20; Cu -1.45 3.36 -2.20; Cu 3.63 0.10 -2.20; Cu 7.39 11.52 -2.20; Al 0.19 9.69 -1.84; Al 5.28 6.42 -1.84; Al 9.92 8.06 -1.84; Al 0.64 4.79 -1.84; Al 5.72 1.52 -1.84; Al 10.36 3.16 -1.84; Al -4.89 12.96 -1.84; Al 4.83 11.32 -1.84; Al 4.44 8.74 -0.70; Al 9.52 5.48 -0.70; Al -0.21 7.11 -0.70; Al 4.88 3.85 -0.70; Al 9.97 0.58 -0.70; Al 0.24 2.21 -0.70; Al -0.65 12.01 -0.70; Al 9.07 10.38 -0.70; Cu 1.90 8.51 -0.32; Cu 6.99 5.24 -0.32; Cu -2.74 6.88 -0.32; Cu 2.35 3.61 -0.32; Cu 7.43 0.34 -0.32; Cu 12.07 1.98 -0.32; Cu -3.19 11.78 -0.32; Cu 6.54 10.14 -0.32; Al 6.97 7.75 0.00; Al 12.05 4.49 0.00; Al 2.32 6.12 0.00; Al 7.41 2.85 0.00; Al 6.52 12.65 0.00; Al 2.78 1.22 0.00; Al 1.88 11.02 0.00; Al -2.76 9.39 0.00"}, "layers": [{"copies": 1, "per_nm²": 0.5, "each_further_copy_eV": {"rev-vdW-DF2": -0.87, "r²SCAN+rVV10": -0.97, "optB88-vdW": -0.97, "RPBE": 0.15, "range": "1.12 eV, 151% of their mean size (0.10 eV without RPBE)", "signs": "differ, but only by RPBE's"}, "in_rev-vdW-DF2": {"copies_by_their_bonds": {"C to 1 Al (×2)": 1}, "bonds_to_the_slab_Å": {"C–Al": "2.03 to 2.04"}, "mean_bader_charge_e": -1.28, "work_function_eV": 4.41, "largest_move_of_a_slab_atom_Å": 0.45, "structure_Å": "C 4.16 4.49 1.59; C 2.72 5.04 1.62; Si 2.30 5.98 3.22; C 2.65 4.83 4.67; C 3.37 7.52 3.35; C 0.48 6.44 3.22"}}, {"copies": 2, "per_nm²": 1.1, "each_further_copy_eV": {"rev-vdW-DF2": -0.84, "r²SCAN+rVV10": -1.05, "optB88-vdW": -0.93, "RPBE": 0.44, "range": "1.49 eV, 183% of their mean size (0.21 eV without RPBE)", "signs": "differ, but only by RPBE's"}, "mean_of_all_copies_eV": {"rev-vdW-DF2": -0.86, "r²SCAN+rVV10": -1.01, "optB88-vdW": -0.95, "RPBE": 0.29}, "in_rev-vdW-DF2": {"copies_by_their_bonds": {"C to 1 Al; C to 1 Al and 1 Cu": 1, "C to 1 Al (×2)": 1}, "bonds_to_the_slab_Å": {"C–Al": "2.00 to 2.15", "C–Cu": "2.28"}, "to_the_nearest_other_copy_Å": "3.42", "mean_bader_charge_e": -1.28, "work_function_eV": 4.27, "largest_move_of_a_slab_atom_Å": 0.53, "structure_Å": "C 3.19 9.07 1.37; C 2.95 10.56 1.59; Si 2.07 10.99 3.21; C 2.28 12.83 3.54; C 0.24 10.54 3.09; C 2.85 10.00 4.61; C 3.12 5.66 1.63; C 3.66 4.22 1.53; Si 4.57 3.67 3.11; C 3.37 3.87 4.55; C 6.08 4.74 3.45; C 5.03 1.85 2.99"}}, {"copies": 3, "per_nm²": 1.6, "each_further_copy_eV": {"rev-vdW-DF2": -0.91, "r²SCAN+rVV10": -0.93, "optB88-vdW": -1.08, "RPBE": 0.28, "range": "1.36 eV, 170% of their mean size (0.17 eV without RPBE)", "signs": "differ, but only by RPBE's"}, "mean_of_all_copies_eV": {"rev-vdW-DF2": -0.87, "r²SCAN+rVV10": -0.99, "optB88-vdW": -0.99, "RPBE": 0.29}, "in_rev-vdW-DF2": {"copies_by_their_bonds": {"C to 1 Al (×2)": 2, "C to 1 Al; C to 1 Al and 1 Cu": 1}, "bonds_to_the_slab_Å": {"C–Al": "2.00 to 2.14", "C–Cu": "2.29"}, "to_the_nearest_other_copy_Å": "3.40 to 4.07", "mean_bader_charge_e": -1.28, "work_function_eV": 4.23, "largest_move_of_a_slab_atom_Å": 0.58, "structure_Å": "C 4.06 -0.73 1.36; C 3.78 0.75 1.59; Si 2.88 1.13 3.21; C 3.04 2.97 3.58; C 1.06 0.63 3.07; C 3.67 0.13 4.60; C -2.02 8.94 1.64; C -1.42 7.53 1.56; Si -0.52 7.01 3.15; C -0.08 5.18 3.07; C 1.01 8.06 3.47; C -1.73 7.26 4.58; C 8.79 6.02 1.70; C 8.00 7.33 1.76; Si 6.80 7.43 3.22; C 6.14 9.19 3.42; C 5.36 6.25 2.93; C 7.71 6.93 4.79"}}, {"copies": 4, "per_nm²": 2.1, "each_further_copy_eV": {"rev-vdW-DF2": -1.0, "r²SCAN+rVV10": -1.24, "optB88-vdW": -1.12, "RPBE": 0.39, "range": "1.63 eV, 174% of their mean size (0.24 eV without RPBE)", "signs": "differ, but only by RPBE's"}, "mean_of_all_copies_eV": {"rev-vdW-DF2": -0.91, "r²SCAN+rVV10": -1.05, "optB88-vdW": -1.03, "RPBE": 0.31}, "in_rev-vdW-DF2": {"copies_by_their_bonds": {"C to 1 Al (×2)": 2, "C to 1 Al; C to 1 Al and 1 Cu": 2}, "bonds_to_the_slab_Å": {"C–Al": "2.01 to 2.16", "C–Cu": "2.30"}, "to_the_nearest_other_copy_Å": "3.39", "mean_bader_charge_e": -1.29, "work_function_eV": 4.11, "largest_move_of_a_slab_atom_Å": 0.55, "structure_Å": "C 2.64 10.56 1.63; C 3.22 9.14 1.55; Si 4.13 8.61 3.14; C 2.93 8.82 4.58; C 5.64 9.69 3.46; C 4.60 6.79 3.04; C -1.50 7.41 1.37; C -1.70 8.91 1.57; Si -2.51 9.41 3.20; C -2.22 11.25 3.48; C -4.35 9.02 3.17; C -1.70 8.44 4.61; C -1.55 4.03 1.63; C -0.98 2.60 1.55; Si -0.06 2.08 3.14; C 0.40 0.25 3.04; C 1.45 3.15 3.46; C -1.26 2.29 4.58; C 8.67 0.88 1.37; C 8.47 2.38 1.57; Si 7.66 2.86 3.21; C 7.94 4.70 3.49; C 5.81 2.47 3.16; C 8.46 1.89 4.61"}}, {"copies": 5, "per_nm²": 2.7, "each_further_copy_eV": {"rev-vdW-DF2": -0.4, "r²SCAN+rVV10": -0.35, "optB88-vdW": -0.71, "RPBE": 1.7, "range": "2.41 eV, 305% of their mean size (0.36 eV without RPBE)", "signs": "differ, but only by RPBE's"}, "mean_of_all_copies_eV": {"rev-vdW-DF2": -0.81, "r²SCAN+rVV10": -0.91, "optB88-vdW": -0.96, "RPBE": 0.59}, "in_rev-vdW-DF2": {"copies_by_their_bonds": {"C to 1 Al (×2)": 4, "C to 1 Al; C to 1 Al and 1 Cu": 1}, "bonds_to_the_slab_Å": {"C–Al": "2.00 to 2.33", "C–Cu": "2.13"}, "to_the_nearest_other_copy_Å": "3.46 to 3.52", "mean_bader_charge_e": -1.26, "work_function_eV": 4.14, "largest_move_of_a_slab_atom_Å": 0.74, "structure_Å": "C 3.77 9.35 1.53; C 2.38 10.02 1.62; Si 2.19 10.91 3.27; C 2.29 9.61 4.63; C 3.58 12.15 3.53; C 0.59 11.90 3.34; C -1.01 7.71 1.75; C -1.70 9.09 1.76; Si -2.55 9.56 3.39; C -1.50 9.01 4.86; C -4.22 8.74 3.61; C -2.85 11.42 3.50; C 3.03 5.78 1.63; C 3.37 4.28 1.62; Si 3.89 3.68 3.34; C 2.36 3.78 4.45; C 5.19 4.81 4.08; C 4.54 1.92 3.29; C 7.43 6.84 1.77; C 8.81 6.15 1.74; Si 9.21 5.06 3.25; C 8.61 3.27 3.10; C 11.07 4.94 3.54; C 8.47 5.79 4.84; C 7.73 10.71 1.44; C 6.85 11.94 1.68; Si 7.40 13.02 3.13; C 9.07 13.80 2.74; C 6.22 14.45 3.48; C 7.56 11.93 4.66"}}, {"copies": 6, "per_nm²": 3.2, "mean_of_all_copies_eV": {"rev-vdW-DF2": -0.61, "r²SCAN+rVV10": -0.8, "optB88-vdW": -0.74, "RPBE": 0.96}, "in_rev-vdW-DF2": {"copies_by_their_bonds": {"C to 1 Al; C to 1 Cu": 3, "C to 1 Al; C to 1 Al and 1 Cu": 2, "C to 1 Al (×2)": 1}, "bonds_to_the_slab_Å": {"C–Al": "1.97 to 2.28", "C–Cu": "2.04 to 2.25"}, "to_the_nearest_other_copy_Å": "3.25 to 3.38", "mean_bader_charge_e": -1.05, "work_function_eV": 4.1, "largest_move_of_a_slab_atom_Å": 0.93, "structure_Å": "C -1.47 4.04 1.71; C -0.52 2.82 1.71; Si 0.76 2.85 3.12; C 1.47 1.12 3.30; C 2.31 3.91 2.93; C -0.09 3.40 4.72; C 6.55 10.45 1.72; C 6.78 11.95 1.92; Si 6.07 12.64 3.57; C 7.35 12.65 4.97; C 5.31 14.37 3.44; C 4.74 11.50 4.25; C 8.28 5.65 1.35; C 7.70 7.01 1.79; Si 8.11 7.33 3.65; C 6.59 7.23 4.77; C 9.37 6.04 4.24; C 8.82 9.00 4.10; C 8.50 0.76 1.36; C 8.04 2.19 1.68; Si 6.78 2.14 3.10; C 7.49 1.22 4.58; C 6.20 3.83 3.67; C 5.23 1.25 2.50; C -2.76 7.56 1.64; C -1.84 8.77 1.72; Si -1.94 9.88 3.26; C -0.38 10.90 3.52; C -3.28 11.19 3.05; C -2.18 8.85 4.83; C 2.57 10.51 1.67; C 1.81 9.19 1.66; Si 2.23 7.96 3.01; C 2.43 8.73 4.73; C 3.88 7.10 2.67; C 0.76 6.80 3.21"}}, {"copies": 7, "per_nm²": 3.7, "mean_of_all_copies_eV": {"rev-vdW-DF2": -0.35, "r²SCAN+rVV10": -0.57, "optB88-vdW": -0.47, "RPBE": 1.38}, "in_rev-vdW-DF2": {"copies_by_their_bonds": {"C to 1 Al; C to 1 Cu": 3, "C to 1 Al; C to 1 Al and 1 Cu": 2, "C to 1 Al (×2)": 2}, "bonds_to_the_slab_Å": {"C–Al": "1.99 to 2.42", "C–Cu": "2.03 to 2.31"}, "to_the_nearest_other_copy_Å": "3.15 to 3.33", "mean_bader_charge_e": -1.07, "work_function_eV": 4.0, "largest_move_of_a_slab_atom_Å": 1.31, "structure_Å": "C 3.40 -0.81 1.58; C 3.29 0.68 1.75; Si 4.46 1.46 3.00; C 4.12 1.05 4.81; C 6.15 0.89 2.44; C 4.42 3.34 2.90; C 1.50 8.97 1.59; C 2.24 10.25 2.00; Si 1.84 10.74 3.78; C 2.69 12.32 4.31; C 0.00 10.89 4.05; C 2.43 9.43 5.01; C 5.58 9.25 1.24; C 6.56 8.19 1.75; Si 5.89 7.36 3.29; C 5.77 8.59 4.71; C 4.20 6.72 2.84; C 6.83 5.87 3.91; C 14.54 -2.23 1.51; C 14.38 -0.73 1.64; Si 13.67 -0.01 3.21; C 14.57 -0.13 4.87; C 13.65 1.83 2.88; C 12.06 -0.90 3.59; C 1.62 5.04 1.44; C 0.13 5.24 1.78; Si 0.04 5.06 3.69; C 0.62 6.71 4.36; C 1.28 3.83 4.44; C -1.66 4.75 4.42; C 10.55 1.55 1.21; C 9.15 2.03 1.65; Si 9.26 2.91 3.34; C 9.78 4.65 2.89; C 7.72 2.89 4.44; C 10.51 2.15 4.53; C -2.82 7.16 1.67; C -2.53 8.63 2.01; Si -3.26 9.00 3.75; C -2.28 8.23 5.17; C -3.39 10.78 4.34; C -5.01 8.31 3.90"}}, {"copies": 8, "per_nm²": 4.3, "mean_of_all_copies_eV": {"rev-vdW-DF2": 0.08, "r²SCAN+rVV10": -0.14, "optB88-vdW": -0.03, "RPBE": 2.0}, "in_rev-vdW-DF2": {"copies_by_their_bonds": {"C to 1 Al; C to 1 Cu": 3, "C to 1 Al; C to 1 Al and 1 Cu": 3, "C to 1 Al (×2)": 2}, "bonds_to_the_slab_Å": {"C–Al": "1.98 to 2.38", "C–Cu": "2.03 to 2.10"}, "to_the_nearest_other_copy_Å": "3.06 to 3.15", "mean_bader_charge_e": -1.03, "work_function_eV": 4.03, "largest_move_of_a_slab_atom_Å": 1.02, "structure_Å": "C 1.10 8.93 1.40; C 1.41 10.38 1.67; Si 2.76 10.62 2.93; C 3.46 12.33 2.95; C 2.33 10.24 4.74; C 4.13 9.60 2.20; C 7.27 9.43 1.35; C 6.87 8.05 1.83; Si 7.93 7.11 3.03; C 7.97 7.56 4.88; C 7.29 5.37 2.92; C 9.63 7.40 2.33; C 7.04 0.96 1.71; C 7.98 2.01 2.39; Si 8.18 2.07 4.33; C 7.33 0.61 5.22; C 7.68 3.51 5.45; C 10.03 1.90 4.77; C -0.32 6.08 1.12; C -1.80 5.80 1.39; Si -2.39 4.98 3.03; C -3.97 4.13 2.51; C -1.04 3.88 3.64; C -2.78 5.87 4.68; C -2.23 11.51 1.51; C -2.53 10.07 1.95; Si -1.98 9.69 3.74; C -3.41 9.49 4.95; C -0.83 8.24 3.97; C -0.94 11.11 4.40; C 4.28 4.35 1.76; C 4.07 5.87 1.97; Si 3.69 6.22 3.82; C 4.47 7.74 4.61; C 1.85 6.35 4.15; C 4.43 4.94 5.00; C 6.00 14.19 1.59; C 6.49 12.75 1.70; Si 7.31 12.22 3.34; C 7.44 13.71 4.47; C 6.48 10.97 4.49; C 8.99 11.49 2.93; C 1.33 2.57 1.28; C 2.24 1.44 1.79; Si 2.81 1.58 3.64; C 2.40 0.25 4.94; C 4.66 1.66 3.83; C 1.99 3.02 4.51"}}], "denser_layers": "With 9 copies PET-MAD's relaxations left no such layer: two copies came within bonding distance (24 starts); a copy rose out of contact with the slab (4 starts); one of the slab's atoms left its site (4 starts). DFT didn't try that count. Beyond 6 in the cell further copies are unbound against vtms(g) in every method, so those rows are forced packings. A real layer may saturate well before that, or take up more by rebuilding the face further.", "whether_the_methods_agree_on_further_copies": {"margin_eV": 0.05, "on_each_member's_sign": {"agree": 0, "disagree": 5}, "on_each_pair's_order": {"agree": 4, "disagree": 5, "too_close_to_tell": 1}}, "doubts": ["Some of these results are doubtful; see the notes after them."], "notes_on_the_results": {"doubts": ["With 6, 7, 8 in the cell, atoms of the slab move by up to 1.3 Å, which the listed structures don't show. So those energies include a lifting of atoms or a rebuilding of the face, which wasn't searched for itself. They can lie several eV a cell above the lowest, so no further copy's energy is listed between such a row and the next."]}, "run_times": ["a search for a fragment's layers with the learned potential PET-MAD (276 atoms): 10,365 s on 16 vCPUs (Intel Xeon).", "anneals by molecular dynamics, and relaxations with a learned potential, and not DFT, 8 runs (114 to 240 atoms): 36 to 137 s each on one shared H100.", "relaxations with a learned potential, and not DFT, 8 runs (114 to 240 atoms): 1 to 5 s each on one shared H100.", "rev-vdW-DF2 relaxation of a slab in our DFT code, 35 runs (96 to 240 atoms): 75 to 1,276 s each on 16 vCPUs (AMD EPYC, Intel Xeon).", "rev-vdW-DF2 single point on a slab in our DFT code, with a search for lower electronic states, 10 runs (96 to 240 atoms): 40 to 545 s each on 16 vCPUs (AMD EPYC, Intel Xeon).", "r²SCAN+rVV10 single point on a slab in our DFT code, with a search for lower electronic states, 9 runs (96 to 240 atoms): 130 to 334 s each on 16 vCPUs (AMD EPYC, Intel Xeon).", "optB88-vdW single point on a slab in our DFT code, with a search for lower electronic states, 9 runs (96 to 240 atoms): 31 to 156 s each on 16 vCPUs (AMD EPYC, Intel Xeon).", "RPBE single point on a slab in our DFT code, with a search for lower electronic states, 9 runs (96 to 240 atoms): 25 to 226 s each on 16 vCPUs (AMD EPYC, Intel Xeon)."]}